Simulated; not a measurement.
{"formula": "Co3Ga2Ge2", "space_group": "Immm", "property": "electric field gradients and quadrupole couplings", "method": {"name": "r²SCAN", "program": "dft", "known_error": "In our tests on 74 crystals, none a known magnet or with a U, 83 quadrupole couplings lay typically 10% from the measured ones, but small ones can be far off, and in four salts with nearly degenerate d orbitals Fe's Mössbauer splittings were mostly 1.6 to 3 times too large."}, "notes": ["The gradients are for atoms at rest. Vzz is the tensor's principal value of largest size. A coupling is the size of eQVzz/h, for the isotope's tabulated quadrupole moment Q (Stone, IAEA, INDC(NDS)-0833, 2021). A site's number counts its element's sites in the structure's order.", "The gradients are those of the magnetic state, whose order, uneven filling of the orbitals or slight distortion can give a site a gradient or an asymmetry that the structure's symmetry forbids. Where it makes a site's atoms differ, the largest is given. An NQR line leaves out the hyperfine field of that order, which would split it.", "The remaining notes are on the crystal's structure and ground state.", "r²SCAN puts the magnetic metals Cr, Fe and Co too low in energy beside many of their compounds, so one that has been made can seem unstable, most of all where that element is among its competing phases.", "r²SCAN can give a metal moments that are too large, or that the real one lacks, and can choose the wrong order."], "caution": "Some of these results are doubtful; see the notes after them.", "values": {"sites": {"Co1": {"Vzz_1e21_V_per_m2": -1.32, "asymmetry": 0.86, "isotope": "59Co", "quadrupole_coupling_size_MHz": 13.4, "highest_NQR_line_MHz": 2.65}, "Co2": {"Vzz_1e21_V_per_m2": -3.52, "asymmetry": 0.1, "isotope": "59Co", "quadrupole_coupling_size_MHz": 35.7, "highest_NQR_line_MHz": 7.64}, "Ga": {"Vzz_1e21_V_per_m2": 7.5, "asymmetry": 0.21, "Vzz_axis": "along a", "isotope": "69Ga", "quadrupole_coupling_size_MHz": 31.0, "highest_NQR_line_MHz": 15.6}, "Ge": {"Vzz_1e21_V_per_m2": -9.08, "asymmetry": 0.89, "isotope": "73Ge", "quadrupole_coupling_size_MHz": 43.0, "highest_NQR_line_MHz": 6.68}}}, "structure": {"cell": {"a": 3.947, "b": 4.059, "c": 11.35}, "sites": [["Co", "2a", 0, 0, 0], ["Co", "4i", 0, 0, 0.2396], ["Ga", "4j", 0.5, 0, 0.3833], ["Ge", "4j", 0.5, 0, 0.1244]], "relaxed_in": "r²SCAN", "starting_structure": "a calculated one from the Alexandria database"}, "ground_state": {"method": "r²SCAN", "program": "dft", "energy_above_hull_meV_per_atom": 57, "magnetic_order": "ferromagnetic"}, "notes_on_the_results": {"notes": ["By Löwdin's projections, Ga's p orbital along the axis of Vzz holds 0.68 electrons, and the two across it 0.81 each on average. These counts move charge from anions to cations, so they compare only between sites with like neighbours, and to about 0.03 electron. In our tests an imbalance of under 0.2 electron followed the gradient poorly.", "At Co1, Co2 and Ge, a coarser mesh of k-points may change the gradient by up to a quarter, or by 0.04 × 10²¹ V/m² where it is small.", "Where the asymmetry is near 1, Vzz's sign and axis say little."]}, "run_times": {"this_property": ["r²SCAN single point with electric field gradients, 2 runs (7 atoms, spin-polarised): 68 s (2,048 k-points) and 89 s (4,500 k-points) on 16 vCPUs.", "r²SCAN single point (7 atoms, 1,152 k-points, spin-polarised): 43 s on 16 vCPUs (AMD EPYC).", "Together these used 53 vCPU-minutes."]}}